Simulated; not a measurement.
{"formula": "Cu2FeSnSe4", "space_group": "I-42m", "property": "Bader charges", "method": {"name": "r²SCAN, with Bader's analysis of the density", "program": "our DFT code", "known_error": "In our tests on over 100 crystals, our DFT code's and VASP's mean charges of an element differed by 0.01 e in the median, and by about 0.3 e at most, in perchlorates, where our DFT code's match a calculation with all the electrons."}, "notes": ["A Bader charge is not an oxidation state: in a salt it's usually smaller, and in an alloy it also counts how the atoms share the space.", "Our own script averages the atoms' charges, and gives any maximum of the density on a bond between two like atoms of a non-metal or metalloid to those atoms.", "The values leave out spin–orbit coupling.", "The remaining notes are on the crystal's structure and ground state.", "r²SCAN can choose the wrong magnetic order, or give one to a crystal that really has none."], "caution": "The crystal's structure or ground state is in some doubt; see the notes after the results.", "values": {"mean_charges_e": {"Cu": 0.43, "Fe": 0.93, "Sn": 1.18, "Se": -0.74}, "mean_basin_volumes_Å3": {"Cu": 15.2, "Fe": 14.6, "Sn": 22.1, "Se": 29.2}}, "structure": {"cell": {"a": 5.73, "c": 11.207}, "sites": [["Cu", "4d", 0, 0.5, 0.25], ["Fe", "2a", 0, 0, 0], ["Sn", "2b", 0, 0, 0.5], ["Se", "8i", 0.2381, 0.2381, 0.1334]], "relaxed_in": "r²SCAN", "starting_structure": "a calculated one from the Materials Project"}, "ground_state": {"method": "r²SCAN", "program": "our DFT code", "energy_above_hull_meV_per_atom": 15, "magnetic_order": "antiferromagnetic"}, "notes_on_the_results": {"notes": ["The remaining notes are on the crystal's structure and ground state.", "Without a U, the gap in r²SCAN of a compound with moments on an open d shell can be several times too narrow."]}, "run_times": {"this_property": ["Our DFT code, r²SCAN single point with Bader charges (16 atoms, 216 k-points, spin-polarised): 1.8 min on 16 vCPUs (AMD EPYC)."]}}